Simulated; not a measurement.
{"formula": "K2Hg(CN)4", "space_group": "Fd-3m", "property": "relaxed structure and ground state", "method": {"name": "vdW-DF-cx", "program": "VASP 6.6.1", "in_general": "The crystal is relaxed with density functional theory in VASP, a plane-wave PAW code, using vdW-DF-cx, a nonlocal van der Waals functional, with spin. DFT starts from a learned potential's guess (PET-MAD or PET-OMat) where that lies near the starting structure, and from the starting structure too where the guess goes far. A few collinear magnetic orders are tried wherever a moment survives, and the relaxation keeps the starting symmetry unless such an order lowers it. All this is at 0 K, for perfectly ordered crystals, without zero-point energy, spin–orbit coupling or a Hubbard U. VASP gives the energies, forces and stresses, and our own optimiser moves the atoms and the cell, with the stress corrected for the finite cutoff."}, "structure": {"origin_choice": 2, "cell": {"a": 12.853}, "sites": [["K", "16c", 0, 0, 0], ["Hg", "8b", 0.375, 0.375, 0.375], ["C", "32e", 0.2771, 0.2771, 0.2771], ["N", "32e", 0.2245, 0.2245, 0.2245]], "relaxed_in": "vdW-DF-cx", "starting_structure": "a calculated one from the Materials Project", "before_relaxation": {"space_group": "Fd-3m", "origin_choice": 2, "cell": {"a": 13.026}, "sites": [["K", "16c", 0, 0, 0], ["Hg", "8b", 0.375, 0.375, 0.375], ["C", "32e", 0.2771, 0.2771, 0.2771], ["N", "32e", 0.2251, 0.2251, 0.2251]]}}, "values": {"volume_Å3_per_atom": 24.13, "density_g_per_cm3": 2.4, "formation_energy_eV_per_atom": 0.037, "band_gap_eV": 5.85, "least_direct_gap_eV": 5.93, "magnetic_order": "none"}, "notes_on_the_results": {"notes": ["Relaxed K₂Hg(CN)₄: space group Fd-3m, 22 atoms in the primitive cell, 24.13 Å³ per atom, 2.40 g/cm³", "Neighbours: K has 6 N at 2.92 Å [KN₆ octahedron, angles 76 to 104°]. Hg has 4 C at 2.18 Å [HgC₄ tetrahedron]. C has 1 N at 1.17 Å and 1 Hg at 2.18 Å (N–C–Hg 180°). N has 1 C at 1.17 Å and 3 K at 2.92 Å.", "Formation energy: 0.037 eV per atom, from bcc K (space group Im-3m), β-Hg (space group I4/mmm; vdW-DF-cx puts this form 13 meV per atom lower than α-Hg), graphite (space group P6_3/mmc) and N₂ molecules.", "Magnetism: no moments survive from a start with parallel spins.", "Band gap (vdW-DF-cx): 5.85 eV, indirect, from X to Γ. The least direct gap is 5.93 eV, at X."]}, "run_times": {"this_calculation": ["The learned potential PET-MAD, first guess at the structure, which DFT may not use (22 atoms): 12 s on 4 vCPUs (Intel Xeon).", "VASP, vdW-DF-cx single point, 2 runs (22 atoms): 67 s (2×2×2 k-mesh, spin-polarised, light settings) and 2.0 min (4×4×4 k-mesh) on 32 vCPUs (AMD EPYC).", "The learned potential PET-OMat, finite-difference Hessian to precondition DFT's relaxation (22 atoms): 9 s on 4 vCPUs (Intel Xeon).", "VASP, vdW-DF-cx relaxation (22 atoms, 2×2×2 k-mesh, 4 steps): 5.7 min on 32 vCPUs (AMD EPYC).", "VASP, vdW-DF-cx single point with band energies (22 atoms, 16 k-points, bands at 57 k-points): 4.7 min on 32 vCPUs (AMD EPYC).", "Together these used 7.2 vCPU-hours."]}}